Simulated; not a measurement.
{"title": "On LaF₃(0001), AlCl₃ hands one Cl to one La atom, and leaves with one of the surface's halogen atoms", "sort": "barrier of a ligand exchange", "process": "A model of a step in thermal atomic layer etching. Materials and reagents are varied systematically, so this pair needn't be a known or workable etch.", "equation": "F* + AlCl₃ → Cl* + AlFCl₂", "notation": "A star marks what is bound to the surface. Each gas is the one written molecule, though some would condense or form dimers, as those of Al and Ga do strongly.", "surface": "LaF₃(0001). The reacting atom is one of the top La atoms, chosen for its low coordination. It starts with 9 F as neighbours, of which no F is terminal. Only paths that hand the ligand to that atom were searched.", "series": [{"series": "On fluorides and fluorinated surfaces, AlCl₃ hands one Cl to a metal atom, and leaves with one of the surface's halogen atoms", "what_changes": "the surface", "here": "LaF₃(0001)"}, {"series": "On LaF₃(0001), a reagent hands one Cl to one La atom, and leaves with one of the surface's halogen atoms", "what_changes": "the reagent", "here": "AlCl₃"}, {"series": "On LaF₃(0001), MCl₃ hands one Cl to one La atom, and leaves with one of the surface's halogen atoms", "what_changes": "the central atom M", "here": "Al"}, {"series": "On LaF₃(0001), a compound of Al hands one Cl to one La atom, and leaves with one of the surface's halogen atoms", "what_changes": "the ligands that stay", "here": "AlCl₃"}, {"series": "On LaF₃(0001), AlL₃ hands one L to one La atom, and leaves with one of the surface's halogen atoms", "what_changes": "the ligand L", "here": "Cl"}], "method": {"slab": "The slab was cut from the crystal, at r²SCAN+rVV10's lattice, as a stoichiometric and nonpolar one whose ending the learned potential PET-MAD chose. Both its sides were relaxed in r²SCAN+rVV10 before its lowest atoms were held. For this record DFT relaxed all but the 24 held atoms of the slab's 108 (La₂₇F₈₁), in a periodic cell of 12.39 by 12.39 Å at 60° (1.33 nm²) that is 27.5 Å high.", "dft": "Plane-wave PAW DFT, with a cutoff of 570 eV (around which the plane waves fade out), the Γ point alone, Gaussian smearing of 0.02 eV and a dipole correction. Each gas is one molecule in a box, at the same cutoff. Structures were converged on r²SCAN+rVV10's own forces, to 0.03 eV/Å unless a doubt says otherwise, by our optimiser, in which a learned potential only chooses the next point. Each energy is then a single point with a search for lower electronic states, magnetic ones included. The values in HSE06-D3(BJ), rev-vdW-DF2, RPBE and ωB97M-V are such single points on r²SCAN+rVV10's structures, and not those methods' own minima or saddles. RPBE has no dispersion term, so can put a state that dispersion binds, as it does a large adsorbed molecule, far too high.", "search": "Paths were searched with the potential PET-MAD (PET-MAD-S 1.6, learned from r²SCAN without spin), with D3(BJ) added. From 48 choices of reacting atoms it relaxed 195 poses with the bonds half made, tried to climb from 39 of them to saddles, and drove the bonds from 20 other starts, and found 33 paths, repeats included. The choices were of these sorts: Al goes to a bridging F of the same La atom; Al goes to a bridging F that isn't bonded to that La atom. 4 of the lowest paths were then tried in DFT. The record gives one that runs downhill from the gas if there is one, and otherwise the lowest, preferring those without side reactions. Each saddle has a negative curvature in DFT, and was followed down on both sides. A lower path, or another reaction altogether, may exist. Any barrier between the gas and the path's start wasn't searched for in DFT. Where a path's products lie above its saddle, it was ranked mostly by their energy in the potential. The potential also searched for deeper bound states, from about 30 starts in which the ligand had already passed. In r²SCAN+rVV10, none had a rise to the products over 0.1 eV above the path's largest.", "zero_point_terms": "They are harmonic, from the vibrations of 8 atoms at and around the reacting bonds, with all the others held.", "warnings": "The optimiser's points go through the program's interface for dynamics, which can warn of a trajectory's energy whenever the search jumps to an unrelated structure. A real change of electronic state at a given structure shows against its single point, and is then listed as a doubt."}, "known_errors": ["This sort missed our check against the temperatures at which chlorosilanes begin to exchange Cl for F on fluoride powders, which tests only an order. Over 14 cases, the path's highest point over the free reagent in r²SCAN+rVV10 put 16 of 22 like pairs (73%) in the measured order, where the mark was 75% and chance gives 50%. No other reagent or sort of surface was tested. Si(CH₃)₄, which doesn't react, lay above SiCl₄ on 5 of the 5 fluorides that have both values, where the mark was 5 of 6. No single step's measured barrier was found.", "A search with twice the effort and another seed led DFT to a highest saddle or a product over 0.1 eV lower in 8 of 28 repeated cases (by up to 1.19 eV), and to another sort of outcome in 3. On bare oxides alone, it found a lower one in 4 of 7. A finer k-mesh changed 14 cases' energies by 0.003 eV on average (0.4% of their mean size), and by at most 0.01.", "Molecules and crystals passed our check of the changes between like cases, against measured or tabulated enthalpies, which include the vibrations that these energies lack. r²SCAN+rVV10's mean errors, with their shares of the enthalpies' mean size, were 0.17 eV (5%) for 19 sublimations of halides, 0.10 eV (9%) for 13 gaseous dimers and adducts, 0.31 eV (33%) for 9 gas reactions that each exchange two to four F for Cl (half of it from InF₃ alone) and 0.33 eV (35%) for 4 reactions that form gaseous acetylacetonates. In the first two groups its values mostly lie above the enthalpies. On r²SCAN+rVV10's structures the four shares were 4, 8, 50 and 52% in HSE06-D3(BJ); 11, 10, 39 and 46% in rev-vdW-DF2; 43, 42, 41 and 53% in RPBE; 4, 5, 35 and 24% in ωB97M-V.", "Energies are electronic ones, extrapolated to no smearing, with no zero-point, thermal or entropy terms and no spin–orbit coupling. They hold for this slab and coverage, and the slab's size wasn't varied for this case."], "doubts": ["Some of these results are doubtful; see the notes after them."], "reacting_bonds": {"site_and_mechanism": "Al goes to a bridging F that isn't bonded to that La atom", "bonds_to_form": ["Cl110–La27", "Al109–F97"], "bonds_to_break": ["Al109–Cl110"]}, "outcome": "One saddle was found on the path. The step's largest rise is from the path's end to the products apart.", "values": [{"quantity": "barrier", "definition": "The energy of the saddle less that of the path's start.", "eV": {"r²SCAN+rVV10": 0.87, "HSE06-D3(BJ)": 0.88, "rev-vdW-DF2": 0.88, "RPBE": 1.02, "ωB97M-V": 0.85}, "agreement": "The slab's 4 methods with dispersion span 0.03 eV, or 3% of r²SCAN+rVV10's value.", "zero_point_term_to_add_eV": {"r²SCAN+rVV10": 0.0}}, {"quantity": "saddle's energy from the gas", "definition": "The energy of the saddle less that of the reactants apart. It's negative where the saddle lies below the gas's level.", "eV": {"r²SCAN+rVV10": -1.45, "HSE06-D3(BJ)": -1.54, "rev-vdW-DF2": -1.1, "RPBE": -0.03, "ωB97M-V": -1.46}, "agreement": "The slab's 4 methods with dispersion agree on the sign, and span 0.44 eV, or 30% of r²SCAN+rVV10's value.", "zero_point_term_to_add_eV": {"r²SCAN+rVV10": 0.04}}, {"quantity": "reverse barrier", "definition": "The energy of the saddle less that of the path's end.", "eV": {"r²SCAN+rVV10": 1.42, "HSE06-D3(BJ)": 1.52, "rev-vdW-DF2": 1.43, "RPBE": 1.6, "ωB97M-V": 1.45}, "agreement": "The slab's 4 methods with dispersion span 0.10 eV, or 7% of r²SCAN+rVV10's value.", "zero_point_term_to_add_eV": {"r²SCAN+rVV10": -0.01}}, {"quantity": "largest rise", "definition": "Each method's own largest rise from one state to a later one, between the reactants and the products, among the states that it calculated. In r²SCAN+rVV10 it's from the path's end to the products apart.", "eV": {"r²SCAN+rVV10": 2.49, "HSE06-D3(BJ)": 2.6, "rev-vdW-DF2": 2.18, "RPBE": 1.48, "ωB97M-V": 2.46}, "agreement": "The slab's 4 methods with dispersion span 0.42 eV, or 17% of r²SCAN+rVV10's value.", "zero_point_term_to_add_eV": {"r²SCAN+rVV10": -0.04}}, {"quantity": "adsorption energy", "definition": "The energy of the path's start less that of the reactants apart. It's negative where the gas binds. That state is a chemically bound adduct, with Al109–F97 formed. Only places near the reacting sites were searched.", "eV": {"r²SCAN+rVV10": -2.32, "HSE06-D3(BJ)": -2.42, "rev-vdW-DF2": -1.98, "RPBE": -1.06, "ωB97M-V": -2.31}, "agreement": "The slab's 4 methods with dispersion agree on the sign, and span 0.44 eV, or 19% of r²SCAN+rVV10's value. RPBE, without dispersion, has the same sign as r²SCAN+rVV10.", "zero_point_term_to_add_eV": {"r²SCAN+rVV10": 0.04}}, {"quantity": "reaction energy", "definition": "The energy of the products apart less that of the reactants apart. It's negative where the step releases energy. The surface after was relaxed from this path's end, and may not be in its lowest form.", "eV": {"r²SCAN+rVV10": -0.39, "HSE06-D3(BJ)": -0.45, "rev-vdW-DF2": -0.35, "RPBE": -0.15, "ωB97M-V": -0.45}, "agreement": "The slab's 4 methods with dispersion agree on the sign, and span 0.10 eV, or 26% of r²SCAN+rVV10's value. RPBE, without dispersion, has the same sign as r²SCAN+rVV10.", "zero_point_term_to_add_eV": {"r²SCAN+rVV10": 0.01}}, {"quantity": "reaction energy before anything leaves", "definition": "The energy of the path's end less that of the reactants apart.", "eV": {"r²SCAN+rVV10": -2.88, "HSE06-D3(BJ)": -3.06, "rev-vdW-DF2": -2.53, "RPBE": -1.63, "ωB97M-V": -2.91}, "agreement": "The slab's 4 methods with dispersion agree on the sign, and span 0.53 eV, or 18% of r²SCAN+rVV10's value. RPBE, without dispersion, has the same sign as r²SCAN+rVV10.", "zero_point_term_to_add_eV": {"r²SCAN+rVV10": 0.05}}, {"quantity": "desorption energy of what leaves", "definition": "The energy of the products apart less that of the path's end. It includes the surface's relaxation afterwards, and no barrier to it was searched for.", "eV": {"r²SCAN+rVV10": 2.49, "HSE06-D3(BJ)": 2.6, "rev-vdW-DF2": 2.18, "RPBE": 1.48, "ωB97M-V": 2.46}, "agreement": "The slab's 4 methods with dispersion agree on the sign, and span 0.42 eV, or 17% of r²SCAN+rVV10's value. RPBE, without dispersion, has the same sign as r²SCAN+rVV10.", "zero_point_term_to_add_eV": {"r²SCAN+rVV10": -0.04}}], "rate_constants": {"about": "log₁₀ of rates in s⁻¹ over one saddle at one site, by harmonic transition-state theory. Each takes its method's energies, and r²SCAN+rVV10's quantum vibrations of the atoms that the zero-point terms cover, with those under 50 cm⁻¹ raised to that. The spread is that of the methods with dispersion. It isn't the whole error, since tunnelling, other paths, anharmonic motion and the other atoms' entropy are left out. None is given where a barrier is too low for the theory, or from a molecule that the method binds by under 3kT. They haven't been checked against measurements, and aren't rates of growth or etching.", "tables": [{"of": "From the path's start over the saddle. The molecule can desorb instead, so this doesn't rank gases by how readily they react. The products lie above this saddle, so the whole step can be far slower.", "rates": [{"celsius": 150, "log10_per_second": {"r²SCAN+rVV10": 1.7, "HSE06-D3(BJ)": 1.6, "rev-vdW-DF2": 1.6, "RPBE": -0.1, "ωB97M-V": 1.9}, "spread_in_decades": 0.3}, {"celsius": 250, "log10_per_second": {"r²SCAN+rVV10": 3.7, "HSE06-D3(BJ)": 3.6, "rev-vdW-DF2": 3.6, "RPBE": 2.2, "ωB97M-V": 3.8}, "spread_in_decades": 0.2}, {"celsius": 350, "log10_per_second": {"r²SCAN+rVV10": 5.0, "HSE06-D3(BJ)": 4.9, "rev-vdW-DF2": 4.9, "RPBE": 3.8, "ωB97M-V": 5.2}, "spread_in_decades": 0.3}]}, {"of": "Backwards from the path's end over the saddle. The molecule can desorb instead, so this doesn't rank gases by how readily they react.", "rates": [{"celsius": 150, "log10_per_second": {"r²SCAN+rVV10": -4.4, "HSE06-D3(BJ)": -5.5, "rev-vdW-DF2": -4.4, "RPBE": -6.5, "ωB97M-V": -4.6}, "spread_in_decades": 1.1}, {"celsius": 250, "log10_per_second": {"r²SCAN+rVV10": -1.1, "HSE06-D3(BJ)": -2.1, "rev-vdW-DF2": -1.2, "RPBE": -2.8, "ωB97M-V": -1.4}, "spread_in_decades": 1.0}, {"celsius": 350, "log10_per_second": {"r²SCAN+rVV10": 1.0, "HSE06-D3(BJ)": 0.3, "rev-vdW-DF2": 1.0, "RPBE": -0.4, "ωB97M-V": 0.9}, "spread_in_decades": 0.7}]}]}, "notes": ["The potential also found a route to the products apart with no saddle, whose top it puts at -0.3 eV, so the gas may be able to leave without crossing this one.", "The bond Al109–F97 is already made at the path's start, so the reagent is chemically bound there, and any barrier to that bond's forming is unknown."], "states": {"about": "All of these are r²SCAN+rVV10's, unless a key names another method. An atom's number is its place in the cell, and a bonded neighbour is any atom within about 1.3 times the sum of the covalent radii, which at a saddle can be a mere contact. Energies count from the surface before the step, with any arriving gas far away. An imaginary wavenumber is from DFT's curvature along a direction that the optimiser's model gave, so its size is a lower limit. A slab's gap and edges are those of the whole thin slab at its k-points, surface states and underside included, so they aren't the material's own. Where a molecule has no bound empty level, its LUMO is a state of its box. The dipole is the whole cell's, and is positive where its positive end is on top.", "in_order": [{"state": "the surface before the step", "is": "a minimum", "bonded_neighbours_Å": {"La27": "9 F at 2.37 to 2.97", "F97": "La22 2.37, La5 2.42"}, "bader_charges_e": {"La27": 2.39, "F97": -0.79}, "gap_eV": {"r²SCAN+rVV10": 6.93, "HSE06-D3(BJ)": 9.03}, "band_edges_from_the_vacuum_eV": {"r²SCAN+rVV10": {"highest_filled": -8.97, "lowest_empty": -2.04}, "HSE06-D3(BJ)": {"highest_filled": -10.03, "lowest_empty": -1.0}}, "dipole_e_Å": 0.01}, {"state": "the arriving gas", "is": "a molecule of AlCl₃", "lengths_Å": {"Al109–Cl110": 2.07}, "bonded_neighbours_Å": {"Al109": "Cl111 2.07, Cl112 2.07, Cl110 2.07", "Cl110": "Al109 2.07"}, "bader_charges_e": {"Al109": 2.44, "Cl110": -0.81}, "homo_lumo_gap_eV": {"r²SCAN+rVV10": 6.51, "HSE06-D3(BJ)": 7.14}}, {"state": "the path's start", "is": "a minimum", "energy_eV": -2.32, "lengths_Å": {"Cl110–La27": 3.13, "Al109–F97": 1.75, "Al109–Cl110": 2.14}, "bonded_neighbours_Å": {"La27": "9 F at 2.39 to 2.98, Cl110 3.13", "F97": "Al109 1.75, La22 2.56, La5 2.68", "Al109": "F97 1.75, Cl111 2.09, Cl112 2.14, Cl110 2.14", "Cl110": "Al109 2.14, La27 3.13"}, "bader_charges_e": {"La27": 2.38, "F97": -0.89, "Al109": 2.51, "Cl110": -0.81, "sum over the atoms from the gas": 0.07}, "gap_eV": {"r²SCAN+rVV10": 5.41, "HSE06-D3(BJ)": 7.19}, "dipole_e_Å": -0.51, "other_bonds_since_the_reactants": "La5–Cl112 formed"}, {"state": "the saddle", "is": "a saddle", "energy_eV": -1.45, "lengths_Å": {"Cl110–La27": 2.86, "Al109–F97": 1.75, "Al109–Cl110": 2.8}, "angles_deg": {"Al109–Cl110–La27": 107, "Cl110–Al109–F97": 69}, "imaginary_wavenumber_per_cm": 100, "bonded_neighbours_Å": {"La27": "8 F at 2.40 to 2.85, Cl110 2.86", "F97": "Al109 1.75, La22 2.47, La5 2.62", "Al109": "F97 1.75, F91 1.86, Cl111 2.07, Cl112 2.14, Cl110 2.80", "Cl110": "Al109 2.80, La27 2.86"}, "bader_charges_e": {"La27": 2.36, "F97": -0.88, "Al109": 2.53, "Cl110": -0.76}, "gap_eV": {"r²SCAN+rVV10": 4.28, "HSE06-D3(BJ)": 6.09}, "dipole_e_Å": -0.74, "other_bonds_since_the_reactants": "La5–Cl112 and F91–Al109 formed"}, {"state": "the path's end", "is": "a minimum", "energy_eV": -2.88, "lengths_Å": {"Cl110–La27": 3.02, "Al109–F97": 1.71, "Al109–Cl110": 4.25}, "bonded_neighbours_Å": {"La27": "8 F at 2.38 to 2.67, Cl110 3.02", "F97": "Al109 1.71, La5 2.42", "Al109": "F91 1.71, F97 1.71, Cl111 2.07, Cl112 2.14", "Cl110": "La22 2.89, La27 3.02, La5 3.22"}, "bader_charges_e": {"La27": 2.37, "F97": -0.87, "Al109": 2.55, "Cl110": -0.74}, "gap_eV": {"r²SCAN+rVV10": 5.45, "HSE06-D3(BJ)": 7.18}, "dipole_e_Å": -0.66, "other_bonds_since_the_reactants": "La5–Cl110, La7–Cl112, La19–F98, La22–F95, La22–Cl110 and F91–Al109 formed, and La5–F91 and La22–F97 parted"}, {"state": "the surface after the step", "is": "a minimum", "lengths_Å": {"Cl110–La27": 3.09}, "bonded_neighbours_Å": {"La27": "8 F at 2.40 to 2.67, Cl110 3.09", "Cl110": "La22 2.92, La5 3.08, La27 3.09"}, "bader_charges_e": {"La27": 2.38, "Cl110": -0.75}, "gap_eV": {"r²SCAN+rVV10": 5.94, "HSE06-D3(BJ)": 7.7}, "band_edges_from_the_vacuum_eV": {"r²SCAN+rVV10": {"highest_filled": -8.21, "lowest_empty": -2.27}, "HSE06-D3(BJ)": {"highest_filled": -8.86, "lowest_empty": -1.17}}, "dipole_e_Å": -0.14, "other_bonds_since_the_reactants": "La5–Cl110 and La22–Cl110 formed"}, {"state": "the leaving gas", "is": "a molecule of AlCl₂F", "lengths_Å": {"Al109–F97": 1.63}, "bonded_neighbours_Å": {"F97": "Al109 1.63", "Al109": "F97 1.63, Cl112 2.06, Cl111 2.06"}, "bader_charges_e": {"F97": -0.87, "Al109": 2.5}, "homo_lumo_gap_eV": {"r²SCAN+rVV10": 6.72, "HSE06-D3(BJ)": 7.36}}]}, "structures": {"about": "Positions in Å of the reacting groups and the atoms that hold them, with the vacuum along +z. The minima and saddles are r²SCAN+rVV10's. The slab is periodic in its plane, so two bonded atoms may be printed a cell apart.", "the path's start": "La5 2.08 6.03 14.48; La7 -0.08 9.64 14.47; La22 6.21 6.08 14.42; La27 4.08 2.27 14.53; F91 2.55 8.03 15.67; F97 4.25 5.43 15.93; Al109 3.86 5.05 17.60; Cl110 4.16 2.93 17.59; Cl111 5.18 6.11 18.81; Cl112 1.79 5.57 17.61", "the saddle": "La5 2.05 5.99 14.35; La7 -0.11 9.67 14.48; La22 6.30 6.10 14.40; La27 4.05 2.40 14.72; F91 3.09 7.65 16.20; F97 4.26 5.61 15.70; Al109 3.61 6.18 17.22; Cl110 4.28 3.46 17.36; Cl111 4.88 6.86 18.71; Cl112 1.56 5.58 17.40", "the path's end": "La5 2.04 5.87 14.47; La7 -0.03 9.67 14.55; La22 6.32 6.06 14.54; La27 4.07 2.36 14.50; F91 3.45 8.89 16.72; F97 1.90 6.79 16.70; Al109 2.27 8.13 17.70; Cl110 4.44 4.75 16.31; Cl111 2.93 7.62 19.60; Cl112 0.53 9.38 17.56"}, "notes_on_the_results": {"doubts": ["Another proposed path, which might be lower, came to nothing in DFT. A fragment took another site first."]}, "run_times": ["search for a molecule's low forms with the learned potential OrbMol-v2, 2 runs (4 atoms): 10 to 14 s each on 8 vCPUs (AMD EPYC).", "search for the step's paths with the learned potential PET-MAD and D3(BJ) (112 atoms): 6,719 s on 16 vCPUs (AMD EPYC).", "r²SCAN+rVV10 relaxation, with the learned potential PET-MAD choosing the steps, 10 runs (108 to 112 atoms): 36 to 193 s each on 16 vCPUs (AMD EPYC, Intel Xeon).", "r²SCAN+rVV10 single point, with a search for lower electronic states, 13 runs (108 to 112 atoms): 63 to 245 s each on 16 vCPUs (AMD EPYC, AMD EPYC 9755, Intel Xeon, Intel Xeon 6975P-C).", "r²SCAN+rVV10 relaxation of a molecule in the DFT code, with the learned potential PET-MAD choosing the steps, 3 runs (4 atoms): 24 to 30 s each on 8 vCPUs (AMD EPYC, Intel Xeon).", "r²SCAN+rVV10 single point of a molecule in the DFT code, with a search for lower electronic states, 5 runs (4 atoms): 20 to 39 s each on 8 vCPUs (AMD EPYC, AMD EPYC 9755, Intel Xeon).", "r²SCAN+rVV10 search for saddles and their ends in the DFT code, with the learned potential PET-MAD choosing the steps (112 atoms): 2,107 s on 16 vCPUs (AMD EPYC).", "rev-vdW-DF2 single point of a molecule in the DFT code, with a search for lower electronic states, 4 runs (4 atoms): 22 to 26 s each on 8 vCPUs (AMD EPYC, AMD EPYC 9755, Intel Xeon).", "RPBE single point of a molecule in the DFT code, with a search for lower electronic states, 4 runs (4 atoms): 10 to 16 s each on 8 vCPUs (AMD EPYC, AMD EPYC 9755).", "HSE06-D3(BJ) single point of a molecule in the DFT code, with a search for lower electronic states, 4 runs (4 atoms): 23 to 34 s each on 8 vCPUs (AMD EPYC, AMD EPYC 9755, Intel Xeon).", "ωB97M-V single point of a molecule in the DFT code, with a search for lower electronic states, 4 runs (4 atoms): 54 to 59 s each on 8 vCPUs (AMD EPYC, Intel Xeon).", "rev-vdW-DF2 single point, with a search for lower electronic states, 3 runs (108 atoms): 46 to 99 s each on 16 vCPUs (AMD EPYC).", "RPBE single point, with a search for lower electronic states, 3 runs (108 atoms): 44 to 88 s each on 16 vCPUs (AMD EPYC).", "HSE06-D3(BJ) single point, with a search for lower electronic states, 2 runs (108 atoms): 15 to 19 s each on one H200.", "ωB97M-V single point, with a search for lower electronic states, 3 runs (108 atoms): 28 to 39 s each on one H200.", "rev-vdW-DF2 single points on 4 structures in the DFT code, with a search for lower electronic states (112 atoms): 207 s on 16 vCPUs (AMD EPYC).", "RPBE single points on 4 structures in the DFT code, with a search for lower electronic states (112 atoms): 193 s on 16 vCPUs (AMD EPYC).", "HSE06-D3(BJ) single points on 4 structures in the DFT code, with a search for lower electronic states (112 atoms): 76 s on one H100.", "ωB97M-V single points on 4 structures in the DFT code, with a search for lower electronic states (112 atoms): 135 s on one H100.", "r²SCAN+rVV10 force constants by finite differences in the DFT code, 5 runs (108 to 112 atoms): 270 to 1,002 s each on 16 vCPUs (AMD EPYC, Intel Xeon).", "r²SCAN+rVV10 force constants by finite differences in the DFT code, 2 runs (4 atoms): 107 to 134 s each on 8 vCPUs (AMD EPYC, Intel Xeon).", "search for bound states with the learned potential PET-MAD and D3(BJ) (112 atoms): 282 s on 16 vCPUs (AMD EPYC).", "HSE06-D3(BJ) single point, with a search for lower electronic states (108 atoms): 15 s on one H100.", "search for low forms with the learned potential PET-MAD and D3(BJ) (108 atoms): 1,321 s on 16 vCPUs (AMD EPYC).", "r²SCAN+rVV10 relaxation of a molecule in the DFT code, with the learned potential OrbMol-v2 choosing the steps, 2 runs (4 atoms): 14 to 15 s each on 16 vCPUs (AMD EPYC)."]}